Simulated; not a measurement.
{"formula": "Ag2V4O11", "space_group": "C2/m", "property": "point defect", "of": {"defect": "V vacancy", "site": ["V", "4i", 0.1461, 0, 0.15]}, "method": {"name": "r²SCAN supercell at one k-point, searched from several starting structures in PBEsol, corrected for its size, and set against HSE06's band edges", "program": "VASP 6.6.1, with our DFT code for the band edges and the permittivity, our DFT code for the search for higher spins, and pydefect 0.10.1 for the correction"}, "notes": ["At a charge of −3 or above, the vacancy's holes can bond the anions around it in many ways. So further starting structures brought those anions together, or moved one towards the empty site. The most promising new structures, if any, were also relaxed in r²SCAN, and count where it finds them clearly lower. A still lower one isn't ruled out.", "The remaining notes are on the crystal's structure and ground state.", "r²SCAN puts Cu's and Ag's filled d levels too high, so such a compound's gap is typically 0.8 to 1.5 eV too narrow, and can close."], "caution": "Some of these results are doubtful; see the notes after them.", "structure": {"cell": {"a": 15.271, "b": 3.542, "c": 9.449, "beta": 127.24}, "sites": [["Ag", "4i", 0.1172, 0, 0.7261], ["V", "4i", 0.1461, 0, 0.15], ["V", "4i", 0.3663, 0, 0.5776], ["O", "2a", 0, 0, 0], ["O", "4i", 0.1652, 0, 0.4092], ["O", "4i", 0.1782, 0, 0.0172], ["O", "4i", 0.3187, 0, 0.3584], ["O", "4i", 0.3465, 0, 0.7819], ["O", "4i", 0.5005, 0, 0.3119]], "relaxed_in": "r²SCAN", "starting_structure": "a measured one from the Crystallography Open Database"}, "values": {"host_band_gap_eV": 1.9, "stable_charges": [1, -1], "further_charges_may_be_stable": true, "transition_levels": [{"charges": "+1/-1", "above_valence_band_eV": 0.24, "below_conduction_band_eV": 1.65}], "formation_energy_with_fermi_level_at_valence_band_top_eV": {"+1": 4.5, "0": 4.85, "-1": 4.99, "-2": 7.1}, "formation_energy_with_fermi_level_in_mid_gap_eV": 4.04, "growth_for_these_energies": {"chemical_potentials_from_elements_at_0_K_eV": {"V": -6.1}, "in_equilibrium_with": ["elemental Ag", "solid AgV₃O₈ from the Materials Project", "solid AgVO₃ from the Materials Project"]}, "unpaired_electrons": {"+1": 0, "-1": 2}}, "ground_state": {"method": "r²SCAN", "program": "our DFT code", "energy_above_hull_meV_per_atom": 4, "magnetic_order": "none"}, "notes_on_the_results": {"notes": ["Charges from +3 to −5 were calculated, in a supercell of 102 atoms whose images lie 10.1 Å apart. There, at one mean-value k-point, away from Γ, VASP relaxed 55 defect structures with PBEsol, and then, with r²SCAN, the best at each charge that the defect held. A relaxation stops, often at its first step in the second functional, once it is predicted to gain under 4 meV more in the first or 8 meV in the second, and that gain is counted. One that runs out of steps may have up to 50 meV left. The size correction (after Kumagai and Oba) uses a static permittivity of 10 to 51 by axis. Of two sites it is on one that may not be the lowest, since their order in PBEsol at a charge of −5 turns on where the size correction is centred. Its other charges were started only there, and on another site its levels may differ.", "Aligned by the mean electrostatic potential, HSE06's valence-band top lies 0.69 eV below r²SCAN's, and its conduction-band bottom 0.43 eV above r²SCAN's, whose gap is 0.78 eV with the supercell's settings. Unless it is said below, a deep level stays put while those edges move, so its depth changes by that edge's shift.", "The level (+1/−1) takes more than one electron at once (negative U), and there the charge 0 lies 0.11 eV higher.", "At a charge of −1, with two unpaired electrons and 95% of the atoms' spin on two O, one O atom nearby moves 1.3 Å, and then has 1 O at 1.22 Å. At a charge of +1, one O atom nearby moves 1.4 Å, into the empty site, and then has 2 O at 1.34 to 1.54 Å, while one other O atom moves 1.1 Å towards the site, and 4 atoms have between them formed 3 O–O bonds of 1.34 to 1.54 Å.", "At a charge of −3 it or the atoms near it can rearrange, but the best such structure that was found seems to miss being stable by 0.33 eV (which isn't settled) where it comes nearest: one O atom nearby moves 1.0 Å, and then has 1 O at 1.33 Å.", "By these energies the crystal can't form from O₂ at 1000 K and 1 bar (−1.10 eV for O), so, of the growths that its competing phases allow, the one that needs the least of that gas is taken, whether or not it is the best. These energies put the crystal 4 meV per atom above its competing phases of other formulas, which is within the functional's error, so it is taken as level with them, which narrows the chemical potentials' range or fixes them.", "Where a closed shell's last filled and first empty orbitals lay close in energy and were at least partly localised, our DFT code relaxed it in r²SCAN both without spin and as a triplet. For the charge of −3, where they lay 0.13 eV apart, the triplet puts an electron into the conduction band, and so isn't counted as a state of the defect; its total energy is 0.26 eV lower than the closed shell's. With the true, wider gap the defect might hold such a triplet, so the spin at −3 is unsure in r²SCAN. No state with opposed spins and no net moment was sought.", "For the charge of −3 the higher spin is passed over only for how its spread carriers are counted. With the true, wider gap the defect might hold them otherwise than in r²SCAN, and that spin might then be the lower. So the energy at a charge of −3 turns on that, and isn't settled.", "At a charge of +1 the defect can capture an electron from the conduction-band bottom, which frees 1.54 eV. Its luminescence isn't settled, since with the atoms held the charge of 0 didn't stay on the defect, so these numbers are only for information. The atoms then move, by 7.7 amu^½ Å in mass-weighted distance, and give 1.27 eV to phonons, so the emission peaks at 0.28 eV. Of that relaxation, 0.09 eV is the correction for the cell's size, mostly for the ions' polarisation beyond it. The motion and its forces are only those within the cell. By the forces that set off that motion, the phonons' mean energy is 13 meV, and so the Huang–Rhys factor is 97. That makes the band 0.30 eV wide at half its height in the cold, and 0.61 eV at 300 K. The two states' parabolas cross 0.02 eV up, which is the classical barrier to capture without light. Any error in HSE06's gap passes into these energies. This capture is at the level (+1/0), 0.35 eV above the valence-band top and 1.54 eV below the conduction-band bottom. That isn't among the levels above, since the state at a charge of 0 seems to miss being stable by 0.11 eV (which isn't settled) where it comes nearest. In that state, with one unpaired electron and 87% of the atoms' spin on two O, one O atom nearby moves 1.9 Å, into the empty site, and then has 2 O at 1.28 to 1.45 Å.", "This method gives each carrier all of its band edge's move from r²SCAN to HSE06, or none of it, though a carrier may really take a part. Carriers in a wide orbital are given all of it, which raises the calculated state by 0.9 eV at a charge of −5, and may be too much. So the energy at a charge of −5 turns on that, and isn't settled.", "The level (+1/−1) lies inside r²SCAN's own valence band, and would leave the gap if it moved with that edge to HSE06's. Each charge's spin was chosen at a k-point that splits degenerate levels, and in PBEsol unless another came close there or a triplet was run as above, so a higher one may be the true one. Only the nearest neighbours are listed, so longer bonds may be left out.", "Separate calculations, on this crystal or similar ones, suggest that, at a charge of −5, the vacancy may have a lower structure than this search found, in which an atom of another element has left its own site for the empty one. So the values that this is estimated to change most aren't given, and others may be off by some tenths of an eV. The other values and notes are for the structures that were found, which may persist behind a barrier that wasn't calculated."], "on_the_method": {"known_error": "This sort of defect wasn't checked systematically, but donors' levels deeper than 0.1 eV were 0.4 eV from measured ones on average, and anion vacancies' 0.6 eV; formation energies were 0.5 eV off for Schottky and Frenkel pairs, nearly all in halides, and a like calculation of neutral oxygen vacancies was 0.8 eV off."}}, "run_times": {"this_property": ["Our DFT code, r²SCAN single point (17 atoms, 48 k-points): 9 s on 4 vCPUs (AMD EPYC).", "Our DFT code, HSE06 single point with band energies (17 atoms, 81 k-points, bands at 8 k-points): 3.9 min on 16 vCPUs (AMD EPYC).", "Our DFT code, r²SCAN single point with band energies (17 atoms, 108 k-points, bands at 4 k-points): 21 s on 4 vCPUs (AMD EPYC).", "Our DFT code, r²SCAN DFPT Γ-point phonons, permittivity and Born charges with their ground state (17 atoms, 120 k-points, further k-points of its own for the field's response): 73 s on 16 vCPUs (AMD EPYC).", "pydefect, finite-size charge corrections, 63 runs: 2 to 4 s each on 4 vCPUs (AMD EPYC), summing to 2.9 min.", "Our DFT code, r²SCAN relaxation of a supercell's atoms, to compare its spins, 2 runs (101 atoms, 1 k-point): 2.3 min (3 steps) and 18 min (spin-polarised, 13 steps) on 4 vCPUs (Intel Xeon).", "Its runs, timed or not, include those on the perfect crystal, and any on an element, but not those behind its hull of competing phases."]}}